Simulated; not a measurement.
{"formula": "Ag2Au4In3", "space_group": "C2/m", "property": "electric field gradients and quadrupole couplings", "method": {"name": "r²SCAN", "program": "dft", "known_error": "These runs use's own PAW data, which differ from the ground state's."}, "notes": ["The gradients are for atoms at rest. Vzz is the tensor's principal value of largest size. A coupling is the size of eQVzz/h, for the isotope's tabulated quadrupole moment Q (Stone, IAEA, INDC(NDS)-0833, 2021). A site's number counts its element's sites in the structure's order.", "Spin–orbit coupling is left out, which can move the gradients at and beside Au and In. In our tests it moved some heavy elements' by next to nothing, and Bi's in Bi₂Se₃ by over half.", "At Ag, In1 and In2, a coarser mesh of k-points may change the gradient by up to a quarter, or by 0.04 × 10²¹ V/m² where it is small."], "structure": {"cell": {"a": 9.307, "b": 3.732, "c": 10.465, "beta": 97.85}, "sites": [["Ag", "4i", 0.3585, 0, 0.7823], ["Au", "4i", 0.1294, 0, 0.4356], ["Au", "4i", 0.3166, 0, 0.0947], ["In", "2a", 0, 0, 0], ["In", "4i", 0.3979, 0, 0.3535]], "relaxed_in": "r²SCAN", "starting_structure": "a calculated one from the Alexandria database"}, "values": {"sites": {"Ag": {"Vzz_1e21_V_per_m2": -2.59, "asymmetry": 0.62}, "Au1": {"Vzz_1e21_V_per_m2": -13.3, "asymmetry": 0.34, "Vzz_axis": "along its bonds to Au and In", "isotope": "197Au", "quadrupole_coupling_size_MHz": 176, "highest_NQR_line_MHz": 89.9}, "Au2": {"Vzz_1e21_V_per_m2": -7.75, "asymmetry": 0.5, "Vzz_axis": "at 29° to its shortest bond (to In)", "isotope": "197Au", "quadrupole_coupling_size_MHz": 103, "highest_NQR_line_MHz": 53.4}, "In1": {"Vzz_1e21_V_per_m2": 11.0, "asymmetry": 0.71, "isotope": "115In", "quadrupole_coupling_size_MHz": 205, "highest_NQR_line_MHz": 32.7}, "In2": {"Vzz_1e21_V_per_m2": 12.2, "asymmetry": 0.6, "isotope": "115In", "quadrupole_coupling_size_MHz": 228, "highest_NQR_line_MHz": 36.8}}}, "ground_state": {"method": "r²SCAN", "program": "dft", "energy_above_hull_meV_per_atom": 55, "magnetic_order": "none"}, "notes_on_the_results": {"notes": ["By Löwdin's projections in the DFT code, Au1's d orbitals hold 9.68 electrons, and dxy + dx²−y² − (dxz + dyz)/2 − dz² is +0.03, with z along the axis of Vzz; Au2's d orbitals hold 9.70 electrons, and dxy + dx²−y² − (dxz + dyz)/2 − dz² is +0.01, with z along the axis of Vzz. These counts move charge from anions to cations, so they compare only between sites with like neighbours, and to about 0.03 electron. A positive imbalance makes Vzz more positive, but uneven p orbitals, which aren't counted, often outweigh it.", "The gradient at Au1 and Au2 is less sure than the known error says. Those of linear gold(I) were 11 to 38% too small, and those of square-planar gold(III) up to 1.9 mm/s off, most of all where the measured one is near zero."]}, "run_times": {"this_property": ["r²SCAN single point with electric field gradients (9 atoms, 2,400 k-points): 24 s on 16 vCPUs (AMD EPYC).", "r²SCAN single point with electric field gradients on a coarser k-mesh as a check (9 atoms, 1,080 k-points): 47 s on 4 vCPUs (Intel Xeon).", "r²SCAN single point (9 atoms, 540 k-points): 20 s on 16 vCPUs (AMD EPYC).", "Together these used 15 vCPU-minutes."]}}